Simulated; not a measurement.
{"title": "Selective deposition: a molecule's loss from a full layer of BuCCH [1-hexyne] on bare W(110), by H₂O [water]", "notation": "A star marks what is bound to the surface. Where an atom or a bond is called the face's, it may be the layer's.", "scope": "Only a few sorts of loss were searched, and “the by-product” is whatever leaves the layer. The co-reactant has to react within the layer. Any that splits elsewhere on the metal and diffuses in is left out. No other isomer of what leaves was searched.", "series": [{"series": "Selective deposition: a molecule's loss from a layer of BuCCH [1-hexyne] on each surface, by H₂O [water]", "what_changes": "the surface"}, {"series": "Selective deposition: a molecule's loss from a layer of each inhibitor on bare W(110), by H₂O [water]", "what_changes": "the inhibitor"}, {"series": "Selective deposition: a molecule's loss from a layer of BuCCH [1-hexyne] on bare W(110), by each co-reactant", "what_changes": "the co-reactant"}], "method": {"slab": "The slab was cut from the bulk crystal, with 4 atomic layers. The lowest 2 are held at the bulk's places. Its pattern was then repeated in a wider cell. It carries a layer of C₆H₉ from BuCCH, held by C–W bonds (BuCCH → C₆H₉* + ½ H₂), with 8 in the cell, or 5.4 per nm². Learned potentials proposed that packing, and it's full by our own criterion. For each sort of loss up to three molecules were tried, from the half that the potential finds better held (or the nearest pairs, for a disulfide), and the easiest is given. A weaker one may go sooner, and the last ones later. For this record DFT relaxed all but the 42 held atoms of the slab's 204 (W₈₄C₄₈H₇₂), in a periodic cell of 12.94 by 12.94 Å at 118° (1.48 nm²) that is 30 Å high.", "dft": "Plane-wave PAW DFT, with a cutoff of 540 eV (around which the plane waves fade out), a 2×2 mesh of k-points shifted from Γ by 0.5 and 0.5 of a step, Gaussian smearing of 0.2 eV and a dipole correction. Each gas is one molecule in a box, at the same cutoff. Structures were converged on r²SCAN+rVV10's own forces, to 0.03 eV/Å unless a doubt says otherwise, by our optimiser, in which a learned potential only chooses the next point. Each energy is then a single point with a search for lower electronic states, magnetic ones included. The values in optB88-vdW, rev-vdW-DF2 and RPBE are such single points on r²SCAN+rVV10's structures, and not those methods' own minima or saddles. RPBE has no dispersion term, so can put a state that dispersion binds, as it does a large adsorbed molecule, far too high.", "search_for_poses": "The bound state is the lowest unreacted one that the searches for reactions met, so only places near the reacting sites were tried.", "search_for_reactions": "The sorts of reaction were chosen by rule, from the molecule's groups and the face's sites. Each was searched with the potential PET-MAD (PET-MAD-S 1.6, learned from r²SCAN without spin), with D3(BJ) added, from many docked starts at a few sites of each kind, by climbing from half-made bonds and by driving them. DFT followed the likeliest paths of the likeliest sorts, going by their tops and by how firmly their products are held. A product is its own path's, and a lower one may lie at another site. A saddle has a negative curvature in DFT, and was followed down on both sides. No barrier was searched for between the gas, the bound state and a path's own start. A lower path, or another reaction altogether, may exist.", "warnings": "The optimiser's points go through the program's interface for dynamics, which can warn of a trajectory's energy whenever the search jumps to an unrelated structure. A real change of electronic state at a given structure shows against its single point, and is then listed as a doubt.", "states": "All of these are r²SCAN+rVV10's, unless a key names another method. An atom's number is its place in the cell, and a bonded neighbour is any atom within about 1.3 times the sum of the covalent radii, which at a saddle can be a mere contact. Energies count from the surface before the step, with any arriving gas far away. An imaginary wavenumber is from DFT's curvature along a direction that the optimiser's model gave, so its size is a lower limit. Where a molecule has no bound empty level, its LUMO is a state of its box. A d band's centre is taken from 10 eV below the Fermi level to 5 eV above. The dipole is the whole cell's, and is positive where its positive end is on top. Lists of vibrations hold the other atoms still, and so can give a smaller imaginary one. Positions are those of the molecule and the atoms that hold it, with the vacuum along +z."}, "known_errors": ["This method's transition states missed our check against measurements: r²SCAN+rVV10 put 18 of 19, mostly of small molecules on silicon and metals, lower against the gas than experiments do, and was off by 0.38 eV on average (76% of their mean size, or 3.7 decades in a rate at 250 °C), and rev-vdW-DF2 by 0.30 eV (59%). A second check judged r²SCAN+rVV10's mean errors by pass marks that we fixed beforehand. Its measurements are mostly of small molecules, and its desorptions mostly of weakly bound ones, near 200 K. The 55 free-energy barriers to desorption from metals were 22% off, mostly too high, which passes, but is no better than guessing one value for all (rev-vdW-DF2 was 30% off, mostly too low, and misses). Without Au and Ag r²SCAN+rVV10's error is 32%, which would miss. The 31 on bare oxides and graphite were 18% off, which passes (rev-vdW-DF2 was 29% off, and misses). The 20 prefactors of desorption were 1.5 decades off, mostly too high, which only just passes, but is no better than guessing one value for all. The 16 free-energy barriers to a first reaction on metals were 26% off, mostly too low, which misses (rev-vdW-DF2 was 26% off, mostly too low, and misses). The 14 free-energy barriers to a layer's decomposition on metals were 51% off, mostly too high, which misses, and is no better than guessing one value for all (rev-vdW-DF2 was 50% off, and misses). The worst was four times too high, in a perfect layer that left its fragments no free site, and 3 more layers gave no value. The 10 chances that a precursor reacts at a collision were 4.2 decades off, too high in 8, which misses, and is no better than guessing one value for all (rev-vdW-DF2 was 4.0 decades off, too high in 8, and misses). About half of those references are our estimates from the dose that saturates a face, whereas the calculation is for its best site. The 12 chances that H₂ or CH₄ reacts at a collision with a metal were 1.6 decades off, too high in 12, which passes (rev-vdW-DF2 was 1.0 decades off, too high in 10, and passes). The 43 full layers' densities were 27% off, which misses. On metals the outcome was right for 42 of 43 molecules that react on heating, and 18 of 27 that leave whole, which misses. Another 5 of its slowest cases hadn't ended. No rate was checked for a precursor of Mo, Ru or Hf, on a native oxide, or for any precursor on a layer.", "Outside the rates, energies are electronic ones, extrapolated to no smearing, with no zero-point, thermal or entropy terms and no spin–orbit coupling. They hold for this slab and coverage, and the slab's size wasn't varied for this case.", "The layer is one small, perfect patch, and its neighbours' rearranging adds noise to every energy. A molecule beside a gap, a step or an earlier loss may go much sooner. One that has made further bonds to the face or to its neighbours, which this layer leaves out, may go much later.", "These are calculated steps on ideal slabs, and no forecast of whether or where a film grows, even where the methods agree. A rule that we built on such steps called 22 of 50 published cases of selective deposition rightly (44%), where always saying “no selectivity” gets 25."], "doubts": ["Some of these results are doubtful; see the notes after them."], "binding": {"value": {"quantity": "adsorption energy, which is negative where it binds. With its sign turned it's the barrier to desorption, if none lies in the way of adsorption", "eV": {"r²SCAN+rVV10": -0.45, "optB88-vdW": -0.39, "rev-vdW-DF2": -0.33, "RPBE": 0.28}, "agreement": "The slab's 3 methods with dispersion agree on the sign, and span 0.12 eV, or 27% of r²SCAN+rVV10's value. RPBE, without dispersion, has the opposite sign to r²SCAN+rVV10."}, "held_by": "no bond or hydrogen bond, going by distances", "shortest_distances_Å": {"its H to the face's W": 2.89}, "states": {"the surface alone": {"bonded_neighbours_Å": {"W75": "C190 2.01, 10 W at 2.64 to 3.18", "C100": "C101 1.40, W80 2.01, W81 2.18, W84 2.25"}, "bader_charges_e": {"W75": 0.43, "C100": -0.9}, "work_function_eV": 3.54, "d_band_centres_from_the_fermi_level_eV": {"W75": -0.59}, "dipole_e_Å": 1.23}, "the free molecule": {"bonded_neighbours_Å": {"O205": "H206 0.96, H207 0.96", "H206": "O205 0.96", "H207": "O205 0.96"}, "bader_charges_e": {"O205": -1.13, "H206": 0.57, "H207": 0.57}, "homo_lumo_gap_eV": {"r²SCAN+rVV10": 7.22}}, "the bound molecule": {"bonded_neighbours_Å": {"W75": "C190 2.01, 10 W at 2.64 to 3.18", "C100": "C101 1.40, W80 2.02, W81 2.19, W84 2.25", "O205": "H207 0.97, H206 0.97", "H206": "O205 0.97", "H207": "O205 0.97"}, "bader_charges_e": {"W75": 0.42, "C100": -0.93, "O205": -1.19, "H206": 0.57, "H207": 0.56, "sum over the atoms from the gas": -0.05}, "work_function_eV": 3.7, "dipole_e_Å": 1.1}}, "vibrations": {"method": "r²SCAN+rVV10, harmonic, with imaginary wavenumbers written as negative", "moving_atoms": "H2O", "zero_point_energy_less_the_reactants_eV": 0.06, "wavenumbers_per_cm": [3698, 3611, 1633, 418, 351, 284, 151, 119, 52]}, "positions_Å": "W75 -2.45 -1.08 12.65; W80 -0.03 0.00 12.68; W81 -0.19 2.74 12.58; W84 2.52 1.11 12.74; C100 0.68 1.33 14.01; C101 1.39 2.53 14.16; O205 -1.89 0.40 15.86; H206 -1.08 0.62 15.36; H207 -2.18 -0.42 15.45"}, "reactions": [{"sort": "the group's replacement by the co-reactant", "equation": "C₆H₉* + H₂O → BuCCH + OH* (path 1 of 2)", "reacting_bonds": {"where_the_path's_search_began": "at a W atom bonded to two C and ten W, for the second molecule that was tried", "bonds_to_form": ["H206–C145"], "bonds_to_break": ["O205–H206"], "pairs_that_the_search_drew_together": ["O205–W69"], "bonds_free_to_break_or_stay": ["C145–W68", "C145–W69", "C145–W73", "C146–W69", "C146–W73", "C146–W74"]}, "outcome": "One saddle was found on the path.", "values": [{"quantity": "barrier, from the bound molecule to the highest saddle", "eV": {"r²SCAN+rVV10": 0.81, "optB88-vdW": 0.89, "rev-vdW-DF2": 0.8, "RPBE": 0.96}, "agreement": "The slab's 3 methods with dispersion span 0.09 eV, or 11% of r²SCAN+rVV10's value."}, {"quantity": "energy of the highest saddle, from the reactants apart", "eV": {"r²SCAN+rVV10": 0.36, "optB88-vdW": 0.5, "rev-vdW-DF2": 0.47, "RPBE": 1.24}, "agreement": "The slab's 3 methods with dispersion agree on the sign, and span 0.14 eV, or 39% of r²SCAN+rVV10's value. RPBE, without dispersion, has the same sign as r²SCAN+rVV10."}, {"quantity": "reaction energy with all the products on the surface, from the reactants apart", "eV": {"r²SCAN+rVV10": -1.29, "optB88-vdW": -1.18, "rev-vdW-DF2": -1.13, "RPBE": -0.41}, "agreement": "The slab's 3 methods with dispersion agree on the sign, and span 0.16 eV, or 12% of r²SCAN+rVV10's value. RPBE, without dispersion, has the same sign as r²SCAN+rVV10."}, {"quantity": "reaction energy with the by-product in the gas, from the reactants apart", "eV": {"r²SCAN+rVV10": 2.31, "optB88-vdW": 2.07, "rev-vdW-DF2": 2.12, "RPBE": 0.54}, "agreement": "The slab's 3 methods with dispersion agree on the sign, and span 0.24 eV, or 10% of r²SCAN+rVV10's value. RPBE, without dispersion, has the same sign as r²SCAN+rVV10."}, {"quantity": "desorption energy of the by-product, which includes the surface's relaxation afterwards, with no barrier searched for", "eV": {"r²SCAN+rVV10": 3.59, "optB88-vdW": 3.25, "rev-vdW-DF2": 3.25, "RPBE": 0.95}, "agreement": "The slab's 3 methods with dispersion agree on the sign, and span 0.34 eV, or 9% of r²SCAN+rVV10's value. RPBE, without dispersion, has the same sign as r²SCAN+rVV10."}], "states": [{"state": "the path's start", "is": "a minimum", "energy_eV": 0.25, "lengths_Å": {"H206–C145": 2.08, "O205–H206": 0.98, "O205–W69": 2.37, "C145–W68": 2.0, "C145–W69": 2.21, "C145–W73": 2.16, "C146–W69": 2.32, "C146–W73": 2.34, "C146–W74": 2.21}, "bonded_neighbours_Å": {"W68": "C145 2.00, C176 2.28, 10 W at 2.69 to 3.21", "W69": "C145 2.21, C146 2.32, O205 2.37, 10 W at 2.65 to 3.22", "W73": "C145 2.16, C85 2.17, C146 2.34, C86 2.35, 10 W at 2.74 to 3.22", "W74": "C115 1.98, C146 2.21, 10 W at 2.65 to 3.36", "C145": "C146 1.41, W68 2.00, W73 2.16, W69 2.21", "C146": "C145 1.41, C147 1.53, W74 2.21, W69 2.32, W73 2.34", "O205": "H207 0.97, H206 0.98, W64 2.35, W69 2.37", "H206": "O205 0.98"}, "bader_charges_e": {"W68": 0.68, "W69": 0.4, "W73": 0.73, "W74": 0.75, "C145": -0.98, "C146": -0.59, "O205": -1.24, "H206": 0.61, "sum over the atoms from the gas": -0.01}, "work_function_eV": 3.3, "dipole_e_Å": 1.44, "other_bonds_since_the_reactants": "W64–O205 formed"}, {"state": "the saddle", "is": "a saddle", "energy_eV": 0.36, "lengths_Å": {"H206–C145": 1.47, "O205–H206": 1.16, "O205–W69": 2.3, "C145–W68": 2.05, "C145–W69": 2.23, "C145–W73": 2.18, "C146–W69": 2.34, "C146–W73": 2.32, "C146–W74": 2.18}, "angles_deg": {"O205–H206–C145": 138, "W68–C145–H206": 95, "W69–C145–H206": 77, "W73–C145–H206": 170}, "imaginary_wavenumber_per_cm": 1152, "bonded_neighbours_Å": {"W68": "C145 2.05, C176 2.30, 10 W at 2.68 to 3.21", "W69": "C145 2.23, C146 2.34, O205 2.30, 10 W at 2.65 to 3.21", "W73": "C85 2.17, C145 2.18, C146 2.32, C86 2.36, 10 W at 2.75 to 3.21", "W74": "C115 1.98, C146 2.18, 10 W at 2.65 to 3.36", "C145": "C146 1.42, W68 2.05, W73 2.18, W69 2.23", "C146": "C145 1.42, C147 1.53, W74 2.18, W73 2.32, W69 2.34", "O205": "H207 0.97, H206 1.16, W64 2.28, W69 2.30", "H206": "O205 1.16"}, "bader_charges_e": {"W68": 0.63, "W69": 0.41, "W73": 0.74, "W74": 0.76, "C145": -1.02, "C146": -0.6, "O205": -1.22, "H206": 0.51}, "work_function_eV": 3.41, "dipole_e_Å": 1.34, "other_bonds_since_the_reactants": "W64–O205 formed"}, {"state": "the path's end", "is": "a minimum", "energy_eV": -1.29, "lengths_Å": {"H206–C145": 1.08, "O205–H206": 2.77, "O205–W69": 2.14, "C145–W68": 2.14, "C145–W69": 2.28, "C145–W73": 2.21, "C146–W69": 2.31, "C146–W73": 2.39, "C146–W74": 2.13}, "bonded_neighbours_Å": {"W68": "C145 2.14, C176 2.32, 10 W at 2.67 to 3.24", "W69": "O205 2.14, C145 2.28, C146 2.31, 10 W at 2.66 to 3.26", "W73": "C85 2.18, C145 2.21, C86 2.38, C146 2.39, 10 W at 2.73 to 3.22", "W74": "C115 1.98, C146 2.13, 10 W at 2.66 to 3.37", "C145": "H206 1.08, C146 1.43, W68 2.14, W73 2.21, W69 2.28", "C146": "C145 1.43, C147 1.53, W74 2.13, W69 2.31, W73 2.39", "O205": "H207 0.96, W69 2.14, W64 2.15", "H206": "C145 1.08"}, "bader_charges_e": {"W68": 0.55, "W69": 0.56, "W73": 0.67, "W74": 0.77, "C145": -0.72, "C146": -0.61, "O205": -1.2, "H206": 0.06}, "work_function_eV": 3.5, "dipole_e_Å": 1.27, "other_bonds_since_the_reactants": "W64–O205 formed"}, {"state": "the surface after the step", "is": "a minimum", "lengths_Å": {"O205–W69": 2.11}, "bonded_neighbours_Å": {"W68": "C176 2.27, 10 W at 2.63 to 3.19", "W69": "O205 2.11, 10 W at 2.64 to 3.18", "W73": "C85 2.15, C86 2.36, 10 W at 2.68 to 3.17", "W74": "C115 1.99, 10 W at 2.64 to 3.27", "O205": "H207 0.96, W69 2.11, W64 2.20"}, "bader_charges_e": {"W68": 0.25, "W69": 0.27, "W73": 0.29, "W74": 0.42, "O205": -1.22}, "work_function_eV": 3.63, "dipole_e_Å": 1.16, "other_bonds_since_the_reactants": "W64–O205 formed"}, {"state": "the leaving gas", "is": "a molecule of C₆H₁₀", "lengths_Å": {"H206–C145": 1.06}, "bonded_neighbours_Å": {"C145": "H206 1.06, C146 1.20", "C146": "C145 1.20, C147 1.45", "H206": "C145 1.06"}, "bader_charges_e": {"C145": 0.07, "C146": -0.45, "H206": 0.14}, "homo_lumo_gap_eV": {"r²SCAN+rVV10": 6.48}}], "vibrations_at_its_top": {"method": "r²SCAN+rVV10, harmonic, with imaginary wavenumbers written as negative", "moving_atoms": "C6H11O", "zero_point_energy_less_the_reactants_eV": -0.03, "wavenumbers_per_cm": [3677, 3090, 3080, 3055, 3040, 3029, 3013, 3009, 3002, 2976, 1494, 1487, 1484, 1479, 1464, 1441, 1396, 1368, 1334, 1320, 1301, 1272, 1261, 1229, 1223, 1121, 1096, 1066, 1036, 923, 918, 908, 797, 771, 731, 718, 652, 520, 505, 456, 433, 375, 362, 304, 270, 252, 226, 212, 176, 159, 144, 76, 67, -1156]}, "positions_Å": {"the saddle": "W64 2.28 3.84 12.73; W68 5.01 2.15 12.70; W69 4.79 4.92 12.67; W73 7.53 3.26 12.80; W74 7.21 6.01 12.71; C145 5.76 3.48 14.06; C146 6.47 4.70 14.28; C147 6.67 5.23 15.70; C148 6.02 4.45 16.84; C149 6.42 5.03 18.19; C150 5.72 4.36 19.36; H151 6.31 6.27 15.72; H152 7.74 5.31 15.89; H153 4.93 4.48 16.76; H154 6.30 3.39 16.79; H155 6.21 6.11 18.19; H156 7.50 4.94 18.31; H157 5.94 3.29 19.39; H158 4.63 4.46 19.28; H159 6.02 4.79 20.32; O205 3.54 4.42 14.54; H206 4.47 3.75 14.71; H207 3.42 5.16 15.16", "the surface after the step": "W64 2.32 3.86 12.72; W68 5.04 2.20 12.61; W69 4.82 4.90 12.67; W73 7.51 3.25 12.69; W74 7.24 5.95 12.68; O205 3.70 4.33 14.37; H207 3.49 5.08 14.93"}}, {"sort": "the group's replacement by the co-reactant", "equation": "C₆H₉* + H₂O → BuCCH + OH* (path 2 of 2)", "reacting_bonds": {"where_the_path's_search_began": "at a W atom bonded to two C and ten W, for the third molecule that was tried", "bonds_to_form": ["H206–C100"], "bonds_to_break": ["O205–H206"], "pairs_that_the_search_drew_together": ["O205–W81"], "bonds_free_to_break_or_stay": ["C100–W80", "C100–W81", "C100–W84", "C101–W64", "C101–W81", "C101–W84"]}, "outcome": "One saddle was found on the path.", "values": [{"quantity": "barrier, from the bound molecule to the highest saddle", "eV": {"r²SCAN+rVV10": 0.4, "optB88-vdW": 0.44, "rev-vdW-DF2": 0.37, "RPBE": 0.63}, "agreement": "The slab's 3 methods with dispersion span 0.07 eV, or 18% of r²SCAN+rVV10's value."}, {"quantity": "energy of the highest saddle, from the reactants apart", "eV": {"r²SCAN+rVV10": -0.05, "optB88-vdW": 0.05, "rev-vdW-DF2": 0.04, "RPBE": 0.91}, "agreement": "The slab's 3 methods with dispersion disagree on the sign, and span 0.10 eV, about a value near zero. RPBE, without dispersion, has the opposite sign to r²SCAN+rVV10."}, {"quantity": "reaction energy with all the products on the surface, from the reactants apart", "eV": {"r²SCAN+rVV10": -1.59, "optB88-vdW": -1.5, "rev-vdW-DF2": -1.44, "RPBE": -0.57}, "agreement": "The slab's 3 methods with dispersion agree on the sign, and span 0.15 eV, or 9% of r²SCAN+rVV10's value. RPBE, without dispersion, has the same sign as r²SCAN+rVV10."}, {"quantity": "reaction energy with the by-product in the gas, from the reactants apart", "eV": {"r²SCAN+rVV10": 2.9, "optB88-vdW": 2.65, "rev-vdW-DF2": 2.69, "RPBE": 1.18}, "agreement": "The slab's 3 methods with dispersion agree on the sign, and span 0.25 eV, or 9% of r²SCAN+rVV10's value. RPBE, without dispersion, has the same sign as r²SCAN+rVV10."}, {"quantity": "desorption energy of the by-product, which includes the surface's relaxation afterwards, with no barrier searched for", "eV": {"r²SCAN+rVV10": 4.5, "optB88-vdW": 4.15, "rev-vdW-DF2": 4.13, "RPBE": 1.75}, "agreement": "The slab's 3 methods with dispersion agree on the sign, and span 0.37 eV, or 8% of r²SCAN+rVV10's value. RPBE, without dispersion, has the same sign as r²SCAN+rVV10."}], "states": [{"state": "the saddle", "is": "a saddle", "energy_eV": -0.05, "lengths_Å": {"H206–C100": 1.51, "O205–H206": 1.2, "O205–W81": 3.49, "C100–W80": 2.08, "C100–W81": 2.2, "C100–W84": 2.35, "C101–W64": 2.25, "C101–W81": 2.23, "C101–W84": 2.29}, "angles_deg": {"O205–H206–C100": 152, "W80–C100–H206": 80, "W81–C100–H206": 102, "W84–C100–H206": 152}, "imaginary_wavenumber_per_cm": 1376, "bonded_neighbours_Å": {"W64": "C101 2.25, 10 W at 2.66 to 3.19", "W80": "C100 2.08, 10 W at 2.60 to 3.16", "W81": "C100 2.20, C101 2.23, 10 W at 2.64 to 3.16", "W84": "C175 2.18, C176 2.28, C101 2.29, C100 2.35, 10 W at 2.66 to 3.20", "C100": "C101 1.42, W80 2.08, W81 2.20, W84 2.35", "C101": "C100 1.42, C102 1.51, W81 2.23, W64 2.25, W84 2.29", "O205": "H207 0.97, H206 1.20, W76 2.34, W75 2.40", "H206": "O205 1.20"}, "bader_charges_e": {"W64": 0.25, "W80": 0.37, "W81": 0.37, "W84": 0.7, "C100": -0.96, "C101": -0.67, "O205": -1.21, "H206": 0.5}, "work_function_eV": 3.38, "dipole_e_Å": 1.37, "other_bonds_since_the_reactants": "W75–O205 and W76–O205 formed"}, {"state": "the path's end", "is": "a minimum", "energy_eV": -1.59, "lengths_Å": {"H206–C100": 1.09, "O205–H206": 2.7, "O205–W81": 3.61, "C100–W80": 2.17, "C100–W81": 2.24, "C100–W84": 2.33, "C101–W64": 2.17, "C101–W81": 2.24, "C101–W84": 2.31}, "bonded_neighbours_Å": {"W64": "C101 2.17, 10 W at 2.65 to 3.19", "W80": "C100 2.17, 10 W at 2.62 to 3.15", "W81": "C101 2.24, C100 2.24, 10 W at 2.64 to 3.15", "W84": "C175 2.19, C176 2.28, C101 2.31, C100 2.33, 10 W at 2.65 to 3.18", "C100": "H206 1.09, C101 1.43, W80 2.17, W81 2.24, W84 2.33", "C101": "C100 1.43, C102 1.51, W64 2.17, W81 2.24, W84 2.31", "O205": "H207 0.97, W75 2.12, W76 2.18", "H206": "C100 1.09"}, "bader_charges_e": {"W64": 0.28, "W80": 0.36, "W81": 0.35, "W84": 0.68, "C100": -0.69, "C101": -0.69, "O205": -1.19, "H206": 0.05}, "work_function_eV": 3.4, "dipole_e_Å": 1.35, "other_bonds_since_the_reactants": "W75–O205 and W76–O205 formed"}, {"state": "the surface after the step", "is": "a minimum", "lengths_Å": {"O205–W81": 3.35}, "bonded_neighbours_Å": {"W64": "10 W at 2.63 to 3.13", "W80": "O205 2.22, 10 W at 2.64 to 3.16", "W81": "10 W at 2.62 to 3.12", "W84": "C175 2.17, C176 2.28, 10 W at 2.67 to 3.21", "O205": "H207 0.97, W75 2.13, W80 2.22, W76 2.30"}, "bader_charges_e": {"W64": -0.05, "W80": 0.18, "W81": -0.02, "W84": 0.3, "O205": -1.26}, "work_function_eV": 3.46, "dipole_e_Å": 1.3, "other_bonds_since_the_reactants": "W75–O205, W76–O205 and W80–O205 formed"}]}], "rates": {"about": "Rates are by transition-state theory, from each named method's energies on r²SCAN+rVV10's structures, with a value for each temperature. The spread is the range of the methods' logarithms. rev-vdW-DF2 and optB88-vdW are close kin, so their agreement shows little. Gases are ideal, with their translation, rigid rotation, symmetry number and spin. Calculated vibrations are r²SCAN+rVV10's harmonic ones, of the whole molecule and of the surface's light atoms that it engages. A small imaginary one counts as real, and any under 50 cm⁻¹ is raised to that. Estimated vibrations come from a rule of ours, which turns a gas's rigid motions into soft vibrations and is fitted to calculated ones, so their prefactors are only typical ones. On 919 calculated states, most of them outside that fit, it misses the free energy's thermal part by 12% on average (about 13-fold in a rate at 280 °C), and by far more with bulky ligands, so it's shifted to match a like calculated state where there is one. Every site is taken to cover 0.2 nm², to match the calculated one, to ignore its neighbours and to trap each molecule that strikes it while it's empty. Desorption follows from that by detailed balance. “At once” marks a constant over kT/h, about 10¹³ s⁻¹, where this theory fails and no spread is given. A reaction's rate is how fast an unreacted site is converted for good, if that were its only reaction. A layer's group that leaves as a molecule counts as lost only once it's in the gas. The rate includes the wait for a molecule, so it can't exceed the collisions, and methods that all reach that limit may still differ on the barrier. Tunnelling, other conformers and a weakly bound molecule's free gliding are left out, so the spread isn't the whole error. These are single steps on an ideal face, and not rates of growth.", "celsius": [150, 250, 350, 450], "gas_pressure_Pa": 10, "log10_collisions_with_a_site_per_second": [4.8, 4.7, 4.7, 4.7], "the_whole_molecule": {"vibrations": "calculated", "entropy_of_adsorption_J_per_mol_K_at_250_C_and_1_bar": -122, "desorption": {"log10_prefactor_per_second_at_250_C": 14.9, "arrhenius_activation_energy_eV_at_250_C": {"r²SCAN+rVV10": 0.36, "rev-vdW-DF2": 0.23, "optB88-vdW": 0.3}, "log10_rate_constant_per_second": {"r²SCAN+rVV10": [10.7, 11.5, 12.0, 12.4], "rev-vdW-DF2": [12.1, 12.7, 13.0, "at once"], "optB88-vdW": [11.4, 12.1, 12.5, 12.8], "spread": [1.4, 1.2, 1.0, null]}}, "log10_share_of_sites_taken_if_it_did_not_react": {"r²SCAN+rVV10": [-5.9, -6.7, -7.3, -7.7], "rev-vdW-DF2": [-7.4, -8.0, -8.3, -8.6], "optB88-vdW": [-6.6, -7.3, -7.8, -8.1], "spread": [1.5, 1.3, 1.0, 0.9]}}, "reactions": [{"equation": "C₆H₉* + H₂O → BuCCH + OH* (path 1 of 2)", "vibrations": "calculated", "over_its_transition_state_from_the_bound_molecule": {"log10_prefactor_per_second_at_250_C": 10.8, "arrhenius_activation_energy_eV_at_250_C": {"r²SCAN+rVV10": 0.69, "rev-vdW-DF2": 0.67, "optB88-vdW": 0.77}, "log10_rate_constant_per_second": {"r²SCAN+rVV10": [2.6, 4.2, 5.3, 6.1], "rev-vdW-DF2": [2.8, 4.4, 5.4, 6.2], "optB88-vdW": [1.7, 3.4, 4.6, 5.5], "spread": [1.1, 1.0, 0.8, 0.7]}}, "log10_reverse_rate_constant_per_second": {"r²SCAN+rVV10": [-4.9, -1.4, 1.0, 2.7], "rev-vdW-DF2": [-4.4, -1.0, 1.3, 3.0], "optB88-vdW": [-5.4, -1.8, 0.6, 2.4], "spread": [1.0, 0.8, 0.7, 0.6]}, "desorption_of_its_by_product": {"log10_prefactor_per_second_at_250_C": 20.5, "arrhenius_activation_energy_eV_at_250_C": {"r²SCAN+rVV10": 3.51, "rev-vdW-DF2": 3.17, "optB88-vdW": 3.17}, "log10_rate_constant_per_second": {"r²SCAN+rVV10": [-21.3, -13.3, -7.9, -4.0], "rev-vdW-DF2": [-17.3, -10.1, -5.2, -1.7], "optB88-vdW": [-17.3, -10.0, -5.1, -1.6], "spread": [4.0, 3.3, 2.8, 2.4]}}, "log10_chance_that_a_colliding_molecule_reacts_before_it_leaves": {"r²SCAN+rVV10": [-24.4, -19.2, -15.6, -13.0], "rev-vdW-DF2": [-22.2, -17.4, -14.1, -11.7], "optB88-vdW": [-21.6, -16.9, -13.7, -11.3], "spread": [2.8, 2.3, 1.9, 1.7]}, "log10_rate_per_site_per_second_if_it_were_the_only_reaction": {"r²SCAN+rVV10": [-21.3, -14.5, -10.9, -8.3], "rev-vdW-DF2": [-17.7, -12.6, -9.4, -7.0], "optB88-vdW": [-17.4, -12.1, -9.0, -6.7], "spread": [3.9, 2.4, 1.9, 1.6]}}, {"equation": "C₆H₉* + H₂O → BuCCH + OH* (path 2 of 2)", "vibrations": "calculated and estimated", "over_its_transition_state_from_the_bound_molecule": {"log10_prefactor_per_second_at_250_C": 10.9, "log10_rate_constant_per_second": {"r²SCAN+rVV10": [7.5, 8.2, 8.6, 8.9], "rev-vdW-DF2": [7.9, 8.5, 8.9, 9.1], "optB88-vdW": [7.1, 7.8, 8.3, 8.7], "spread": [0.8, 0.7, 0.6, 0.4]}}, "log10_rate_per_site_per_second_if_it_were_the_only_reaction": {"r²SCAN+rVV10": [-32.1, -22.0, -15.9, -12.5], "rev-vdW-DF2": [-27.7, -18.6, -14.0, -11.0], "optB88-vdW": [-28.0, -18.8, -13.7, -10.8], "spread": [4.4, 3.4, 2.2, 1.7]}}]}, "notes_on_the_results": {"doubts": ["The layer is crowded, in that its weakest molecule gains 1.4 eV less than a lone one in r²SCAN+rVV10. Any one molecule's loss can relieve that, so a fast loss may only thin the layer."]}, "run_times": ["r²SCAN+rVV10 relaxation, with the learned potential PET-MAD choosing the steps, 7 runs (191 to 207 atoms): 324 to 1,339 s each on 16 vCPUs (AMD EPYC, Intel Xeon).", "r²SCAN+rVV10 single point, with a search for lower electronic states, 13 runs (191 to 207 atoms): 1,072 to 4,297 s each on 16 vCPUs (AMD EPYC, Intel Xeon).", "r²SCAN+rVV10 relaxation of a molecule in the DFT code, with the learned potential PET-MAD choosing the steps, 3 runs (3 to 16 atoms): 14 to 88 s each on 8 vCPUs (AMD EPYC, Intel Xeon).", "r²SCAN+rVV10 single point of a molecule in the DFT code, with a search for lower electronic states, 3 runs (3 to 16 atoms): 15 to 156 s each on 8 vCPUs (AMD EPYC, Intel Xeon).", "search for the step's paths with the learned potential PET-MAD and D3(BJ) (207 atoms): 5,447 s on 32 vCPUs (AMD EPYC).", "r²SCAN+rVV10 search for saddles and their ends in the DFT code, with the learned potential PET-MAD choosing the steps, 2 runs (207 atoms): 4,882 to 5,377 s each on 16 vCPUs (Intel Xeon).", "anneals by molecular dynamics, and relaxations with a learned potential, and not DFT, 2 runs (191 atoms): 57 to 72 s each on one shared H100.", "rev-vdW-DF2 single point of a molecule in the DFT code, with a search for lower electronic states, 3 runs (3 to 16 atoms): 9 to 87 s each on 8 vCPUs (AMD EPYC, Intel Xeon).", "optB88-vdW single point of a molecule in the DFT code, with a search for lower electronic states, 3 runs (3 to 16 atoms): 16 to 102 s each on 8 vCPUs (AMD EPYC, Intel Xeon).", "RPBE single point of a molecule in the DFT code, with a search for lower electronic states, 3 runs (3 to 16 atoms): 6 to 53 s each on 8 vCPUs (AMD EPYC, Intel Xeon).", "rev-vdW-DF2 single point, with a search for lower electronic states (204 atoms): 1,944 s on 16 vCPUs (Intel Xeon).", "optB88-vdW single point, with a search for lower electronic states (204 atoms): 1,738 s on 16 vCPUs (Intel Xeon).", "RPBE single point, with a search for lower electronic states (204 atoms): 1,606 s on 16 vCPUs (Intel Xeon).", "rev-vdW-DF2 single points on 4 structures in the DFT code, with a search for lower electronic states, 2 runs (207 atoms): 2,783 to 5,122 s each on 16 vCPUs (AMD EPYC, Intel Xeon).", "optB88-vdW single points on 4 structures in the DFT code, with a search for lower electronic states, 2 runs (207 atoms): 3,352 to 7,717 s each on 16 vCPUs (Intel Xeon).", "RPBE single points on 4 structures in the DFT code, with a search for lower electronic states, 2 runs (207 atoms): 3,344 to 6,396 s each on 16 vCPUs (Intel Xeon).", "r²SCAN+rVV10 force constants by finite differences in the DFT code, 8 runs (191 to 207 atoms): 749 to 5,591 s each on 16 vCPUs (AMD EPYC, Intel Xeon).", "r²SCAN+rVV10 force constants by finite differences in the DFT code, 2 runs (3 to 16 atoms): 57 to 913 s each on 8 vCPUs (AMD EPYC, Intel Xeon)."]}